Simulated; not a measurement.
{"material": "amorphous Sb₃₂Ge₂₅Ga₁₃S₃₀", "nominal_atomic_percent": {"Ga": 13.0, "Ge": 25.0, "S": 30.0, "Sb": 32.0}, "how_its_cells_were_made": "A learned potential (a NEP) cooled 6 melts of about 100 atoms (starting temperature 1200 K) at 0.7 K/ps, under 0.3 GPa, and another, PET-MAD, annealed them. VASP, in r²SCAN+rVV10 without spin, then relaxed each glass's atoms and volume at 0 K. The melts were cooled under a load, which was chosen to bring six trial glasses near their measured densities. So fast a quench leaves more disorder than a real glass has, and the composition may really crystallise or unmix.", "cell": "Number 3 of 6. One cell's values scatter about the glass's.", "atoms_in_the_cell": {"Ga": 13, "Ge": 24, "S": 29, "Sb": 31}, "structure": {"method": "A learned potential's quench, last relaxed in r²SCAN+rVV10 by our DFT code.", "cubic_cell_side_angstrom": 13.594, "positions_angstrom": {"Ga": [[2.08, 6.2, 1.96], [4.29, 13.02, 9.24], [7.33, 3.77, 1.05], [5.39, 5.47, 9.67], [0.1, 7.23, 4.87], [3.96, 8.31, 4.44], [3.09, 2.96, 9.47], [8.29, 4.5, 5.0], [8.35, 4.63, 11.0], [5.36, 5.14, 3.28], [6.56, 7.36, 6.58], [10.46, 7.32, 6.91], [5.31, 2.39, 12.09]], "Ge": [[5.23, 9.53, 2.72], [10.9, 6.73, 9.22], [1.33, 10.34, 2.79], [1.58, 0.62, 2.08], [2.76, 6.43, 12.21], [11.39, 0.46, 11.04], [1.3, 2.95, 2.82], [2.39, 1.12, 6.51], [12.45, 2.99, 2.82], [5.45, 11.79, 12.46], [6.89, 11.0, 3.91], [13.38, 9.11, 1.27], [6.9, 1.7, 4.23], [0.84, 0.65, 8.38], [9.12, 7.02, 10.94], [10.85, 5.0, 13.42], [0.42, 5.18, 6.24], [3.57, 11.12, 1.96], [7.27, 11.29, 0.47], [11.48, 4.35, 9.39], [9.24, 1.81, 7.06], [1.52, 8.58, 8.76], [12.73, 1.76, 12.7], [11.93, 3.87, 6.84]], "S": [[1.74, 9.06, 4.68], [6.43, 3.48, 10.36], [3.65, 4.91, 8.31], [8.83, 3.55, 2.91], [12.04, 8.5, 5.77], [3.21, 3.02, 11.7], [0.86, 2.78, 9.19], [3.37, 11.4, 13.32], [11.59, 1.63, 1.14], [6.05, 5.58, 1.2], [2.95, 7.74, 0.62], [7.22, 2.95, 6.26], [11.34, 9.79, 1.96], [3.38, 6.13, 3.92], [7.11, 6.32, 8.47], [10.34, 5.26, 5.72], [7.84, 12.37, 2.32], [7.0, 6.32, 4.54], [9.02, 3.68, 13.02], [5.39, 0.12, 11.21], [5.11, 6.45, 11.67], [2.15, 4.13, 1.13], [8.56, 8.7, 6.66], [5.03, 2.95, 3.62], [6.29, 1.87, 0.42], [4.19, 1.48, 8.05], [4.65, 8.48, 6.58], [13.48, 6.85, 2.56], [9.52, 3.28, 9.58]], "Sb": [[0.89, 10.93, 7.49], [8.94, 11.34, 11.98], [11.77, 11.44, 11.32], [2.24, 9.01, 11.32], [4.07, 13.58, 2.73], [3.22, 12.48, 5.26], [13.53, 11.69, 13.48], [8.61, 13.11, 8.42], [13.15, 7.48, 12.61], [9.11, 9.55, 4.37], [2.39, 3.56, 5.28], [0.07, 12.59, 3.64], [6.0, 12.88, 5.65], [9.88, 0.45, 4.66], [1.25, 5.94, 8.68], [8.69, 0.54, 11.08], [12.9, 4.29, 11.78], [10.93, 5.16, 2.52], [6.74, 8.7, 0.66], [1.46, 0.46, 12.94], [12.38, 1.65, 5.18], [6.24, 11.56, 8.15], [5.4, 9.13, 11.62], [10.28, 7.59, 13.22], [11.81, 0.49, 8.34], [11.05, 11.49, 5.25], [1.76, 12.28, 9.88], [11.46, 12.34, 1.75], [7.89, 9.24, 10.08], [12.67, 8.56, 9.95], [11.55, 11.24, 8.09]]}}, "density": {"method": "The volume that VASP's r²SCAN+rVV10 gave after the learned potential's quench.", "known_error": "It was about 4% under the measured density in 32 chalcogenide glasses and films.", "g_per_cm3": 4.86}, "thermal_conductivity": {"method": "Calculated by the harmonic theory of Allen and Feldman, in r²SCAN+rVV10 without spin, by our plane-wave PAW DFT code. That relaxed the cell's atoms again at its volume, to 0.003 eV/Å, and found its force constants by perturbation theory, at 420 eV and Γ. They were interpolated to 4×4×4 wavevectors. The long-ranged forces of the Born charges are left out in this cell, where the filled and empty levels at that k-point, which may be a defect's, lie within 0.5 eV, and the levels there are smeared by 0.05 eV. A mode's diffusivity sums its couplings to the others by the heat flux, and we gave that sum's delta function a Gaussian's standard deviation of 0.49 meV, which is four spacings of the lower half of the modes. The modes have Bose–Einstein statistics, and the structure is frozen at every temperature. Anharmonicity, the long free paths of sound waves, any electrons' heat and a film's interfaces are left out.", "known_error": "It usually reads low, and it failed its check on changes. For about 35 chalcogenide glasses and films at room temperature, it gave a median of about 0.75 of the measured value, and 0.6 to 1.15 for eight in ten. Most bulk selenides read about 0.7, as did Ge₂Sb₂Te₅, the best-measured film, while one laboratory's films and two Te-rich glasses mostly read high. It followed the changes among bulk Ge–Ga–Se glasses, but among like tellurides it did worse than assuming none. Other temperatures are unchecked, and many such glasses soften or crystallise below 600 K.", "at_300_k_w_per_m_k": 0.205, "along_x_y_and_z_at_300_k_w_per_m_k": [0.203, 0.182, 0.228], "by_temperature_w_per_m_k": {"100 K": 0.18, "150 K": 0.194, "200 K": 0.2, "250 K": 0.203, "300 K": 0.205, "400 K": 0.206, "500 K": 0.207, "600 K": 0.208}}, "run_times": ["r²SCAN+rVV10 relaxation, perturbation theory and Allen–Feldman sums in our DFT code (97 atoms): 2,606 s on 16 vCPUs (AMD EPYC)."]}